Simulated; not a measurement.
{"formula": "Tl2SbCl3F2", "space_group": "P-1", "property": "Mössbauer parameters", "of": {"nucleus": "121Sb"}, "method": {"name": "r²SCAN+rVV10", "program": "dft", "known_error": "In our tests its isomer shifts missed 16 measured ones by 0.5 mm/s on average, and its quadrupole couplings missed 83 measured ones of various elements, three of them Sb's, by 10% in the median."}, "notes": ["The parameters are for atoms at rest. Velocities are for the γ ray of 37.13 keV. The coupling is eQVzz, for the ground level's tabulated quadrupole moment Q of −543 mb (Stone, IAEA, INDC(NDS)-0833, 2021). A site's number counts its element's sites in the structure's order.", "The isomer shift is against InSb, from the density at the nucleus by a straight line that is fitted to the measured shifts of 16 sites. In our tests that line put InSb itself at +0.47 mm/s, and not at zero. How well it ranks similar crystals hasn't been tested.", "Spin–orbit coupling is left out, which can move the gradients at and beside Tl and Sb. In our tests it moved some heavy elements' by next to nothing, and Bi's in Bi₂Se₃ by over half.", "The remaining notes are on the crystal's structure and ground state.", "Without spin–orbit coupling, the gap in r²SCAN+rVV10 of a halide of Tl or Pb is typically about 10% too narrow.", "With spin–orbit coupling a gap in r²SCAN+rVV10 is usually too narrow, so it needn't be nearer the real one than the gap without."], "structure": {"cell": {"a": 7.322, "b": 7.357, "c": 12.66, "alpha": 84.56, "beta": 79.27, "gamma": 61.14}, "sites": [["Tl", "2i", 0.1005, 1.0038, 0.681], ["Tl", "2i", 0.309, 0.3321, 0.0841], ["Tl", "2i", 0.4323, 0.3397, 0.6906], ["Sb", "1a", 0, 0, 0], ["Sb", "2i", 0.1969, 0.338, 0.3973], ["Cl", "1f", 0.5, 0, 0.5], ["Cl", "2i", 0.1462, 0.6684, 0.8783], ["Cl", "2i", 0.2008, 0.6965, 0.4984], ["Cl", "2i", 0.273, 0.1047, 0.8809], ["Cl", "2i", 0.292, 0.7741, 0.1227], ["F", "2i", 0.0186, 0.5472, 0.2993], ["F", "2i", 0.228, 0.1259, 0.3025], ["F", "2i", 0.4413, 0.3369, 0.3023]], "relaxed_in": "r²SCAN+rVV10", "starting_structure": "a guess, made by putting other elements into another crystal's structure, and relaxing or resizing it with learned potentials"}, "values": {"sites": {"Sb1": {"isomer_shift_mm_per_s": -10.65, "quadrupole_coupling_mm_per_s": 0.4, "Vzz_1e21_V_per_m2": -0.92, "asymmetry": 0.7, "Vzz_axis": "towards a neighbouring Cl"}, "Sb2": {"isomer_shift_mm_per_s": -5.85, "quadrupole_coupling_mm_per_s": 13.13, "Vzz_1e21_V_per_m2": -30.0, "asymmetry": 0.08, "Vzz_axis": "at 49° to its shortest bond (to F)"}}, "mean_isomer_shift_mm_per_s": -7.45}, "ground_state": {"method": "r²SCAN+rVV10", "program": "dft", "energy_above_hull_meV_per_atom": 5, "magnetic_order": "none"}, "notes_on_the_results": {"notes": ["By Löwdin's projections, Sb1's valence shell holds 1.95 s and 1.93 p electrons, of which the p orbital along the axis of Vzz holds 0.65 electrons, and the two across it 0.64 each on average; Sb2's valence shell holds 1.75 s and 1.67 p electrons, of which the p orbital along the axis of Vzz holds 0.68 electrons, and the two across it 0.49 each on average. These counts move charge from anions to cations, so they compare only between sites with like neighbours, and to about 0.03 electron. In our tests an imbalance of under 0.2 electron followed the gradient poorly. In a few test crystals an s electron was worth about −19 mm/s of shift, and a p electron +1."]}, "run_times": {"this_property": ["r²SCAN+rVV10 single point with electric field gradients (24 atoms, 75 k-points): 40 s on 16 vCPUs (Intel Xeon).", "r²SCAN+rVV10 single point (24 atoms, 75 k-points): 60 s on 16 vCPUs (Intel Xeon).", "Together these used 27 vCPU-minutes."]}}